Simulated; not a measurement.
{"formula": "YTaCo4B4", "space_group": "P4/mmm", "property": "electric field gradients and quadrupole couplings", "method": {"name": "r²SCAN", "program": "dft", "known_error": "In our tests on 74 crystals, 83 quadrupole couplings of various elements lay typically 10% from the measured ones, and within 25% four times in five, though small ones can be far off."}, "notes": ["The gradients are for atoms at rest. Vzz is the tensor's principal value of largest size. A coupling is the size of eQVzz/h, for the isotope's tabulated quadrupole moment Q (Stone, IAEA, INDC(NDS)-0833, 2021). A site's number counts its element's sites in the structure's order.", "Spin–orbit coupling is left out, which can move the gradients at and beside Ta. In our tests it moved some heavy elements' by next to nothing, and Bi's in Bi₂Se₃ by over half.", "The remaining notes are on the crystal's structure and ground state.", "r²SCAN puts the magnetic metals Cr, Fe and Co too low in energy beside many of their compounds, so one that has been made can seem unstable, most of all where that element is among its competing phases."], "caution": "Some of these results are doubtful; see the notes after them.", "values": {"sites": {"Y": {"Vzz_1e21_V_per_m2": -7.62, "asymmetry": 0.0}, "Ta": {"Vzz_1e21_V_per_m2": -23.9, "asymmetry": 0.0, "isotope": "181Ta", "quadrupole_coupling_size_MHz": 1834, "highest_NQR_line_MHz": 393}, "Co": {"Vzz_1e21_V_per_m2": 0.96, "asymmetry": 0.9, "isotope": "59Co", "quadrupole_coupling_size_MHz": 9.75, "highest_NQR_line_MHz": 1.91}, "B1": {"Vzz_1e21_V_per_m2": -0.13, "asymmetry": 0.0, "Vzz_axis": "along c (towards a neighbouring B)", "isotope": "11B", "quadrupole_coupling_size_MHz": 0.124, "highest_NQR_line_MHz": 0.062}, "B2": {"Vzz_1e21_V_per_m2": 1.17, "asymmetry": 0.0, "Vzz_axis": "along c", "isotope": "11B", "quadrupole_coupling_size_MHz": 1.14, "highest_NQR_line_MHz": 0.572}}}, "structure": {"cell": {"a": 3.449, "c": 8.882}, "sites": [["Y", "1a", 0, 0, 0], ["Ta", "1d", 0.5, 0.5, 0.5], ["Co", "4i", 0, 0.5, 0.2695], ["B", "2g", 0, 0, 0.3951], ["B", "2h", 0.5, 0.5, 0.161]], "relaxed_in": "r²SCAN", "starting_structure": "a calculated one, made by putting other elements into a structure from the Materials Project or the Crystallography Open Database and relaxing it with the learned potential PET-OMat"}, "ground_state": {"method": "r²SCAN", "program": "dft", "energy_above_hull_meV_per_atom": 40, "magnetic_order": "none"}, "notes_on_the_results": {"notes": ["By Löwdin's projections, B1's p orbital along the axis of Vzz holds 0.92 electrons, and the two across it 0.95 each on average; B2's p orbital along the axis of Vzz holds 0.81 electrons, and the two across it 0.96 each on average. These counts move charge from anions to cations, so they compare only between sites with like neighbours, and to about 0.03 electron. In our tests an imbalance of under 0.2 electron followed the gradient poorly.", "At Y, Ta and Co, a coarser mesh of k-points may change the gradient by up to a quarter, or by 0.04 × 10²¹ V/m² where it is small.", "Where the asymmetry is near 1, Vzz's sign and axis say little."]}, "run_times": {"this_property": ["r²SCAN single point with electric field gradients (10 atoms, 3,888 k-points): 16 s on 16 vCPUs (AMD EPYC).", "r²SCAN single point with electric field gradients (10 atoms, 1,620 k-points): 24 s on 4 vCPUs (AMD EPYC).", "r²SCAN single point (10 atoms, 784 k-points): 16 s on 4 vCPUs (AMD EPYC).", "Together these used 6.9 vCPU-minutes."]}}